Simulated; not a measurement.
{"formula": "Cu2FeGa", "space_group": "P4/mmm", "property": "Bader charges", "method": {"name": "r²SCAN, with Bader's analysis of the density", "program": "our DFT code", "known_error": "In our tests on over 100 crystals, our DFT code's and VASP's mean charges of an element differed by 0.01 e in the median, and by about 0.3 e at most, in perchlorates, where our DFT code's match a calculation with all the electrons."}, "notes": ["A Bader charge is not an oxidation state: in a salt it's usually smaller, and in an alloy it also counts how the atoms share the space.", "Our own script averages the atoms' charges, and gives any maximum of the density on a bond between two like atoms of a non-metal or metalloid to those atoms.", "Electrons between the atoms, as in an electride, count as an atom's unless the density has a maximum there.", "The remaining notes are on the crystal's structure and ground state.", "r²SCAN puts the magnetic metals Cr, Fe and Co too low in energy beside many of their compounds, so one that has been made can seem unstable, most of all where that element is among its competing phases.", "r²SCAN can give a metal moments that are too large, or that the real one lacks, and can choose the wrong order."], "structure": {"cell": {"a": 3.63, "c": 3.699}, "sites": [["Cu", "2e", 0, 0.5, 0.5], ["Fe", "1a", 0, 0, 0], ["Ga", "1c", 0.5, 0.5, 0]], "relaxed_in": "r²SCAN", "starting_structure": "a calculated one from the Alexandria database"}, "values": {"mean_charges_e": {"Cu": -0.19, "Fe": 0.23, "Ga": 0.14}, "mean_basin_volumes_Å3": {"Cu": 12.1, "Fe": 11.7, "Ga": 12.8}}, "ground_state": {"method": "r²SCAN", "program": "our DFT code", "energy_above_hull_meV_per_atom": 89, "magnetic_order": "antiferromagnetic"}, "run_times": {"this_property": ["Our DFT code, r²SCAN single point with Bader charges (8 atoms, 968 k-points, spin-polarised): 43 s on 4 vCPUs (AMD EPYC)."]}}